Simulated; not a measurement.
{"formula": "K2BrF8", "space_group": "C2/m", "property": "magnetocrystalline anisotropy and orbital moments", "method": {"name": "r²SCAN with spin–orbit coupling, by second variation with a local stand-in for r²SCAN's exchange–correlation kernel in the spins' response", "program": "dft", "known_error": "Our tests hardly cover such a crystal, and so don't give its error."}, "notes": ["These values belong to the calculated collinear order, which may well not be the real one, and another order would have others.", "Orbital moments are means over a site's atoms, within atomic spheres, in second variation, and positive where parallel to the atom's spin.", "The finest k-mesh has 360 points, with 115 empty bands and a smearing of 0.05 eV.", "The anisotropy is for 0 K, and includes the dipolar energy. We haven't tested the orbital moments against measurements.", "An element's sites are numbered as they come in the structure.", "The remaining notes are on the crystal's structure and ground state.", "Where the moments lie on non-metals, the gap in r²SCAN can be far narrower than a hybrid functional's.", "r²SCAN can choose the wrong magnetic order, or give one to a crystal that really has none."], "caution": "Some of these results are doubtful; see the notes after them.", "values": {"anisotropy_constant_MJ_per_m3": 0.015, "anisotropy_energy_meV_per_magnetic_atom": 0.0094, "easy_axis": "[103]", "direction_is_clear_of_the_known_error": false, "spin_magnetisation_T": 0.06, "orbital_moments_μB": {"spins along [103]": {"F2": 0.0}, "spins along b": {"F2": 0.005}}}, "structure": {"cell": {"a": 10.998, "b": 8.02, "c": 4.905, "beta": 113.83}, "sites": [["K", "4i", 0.331, 0, 0.6949], ["Br", "2a", 0, 0, 0], ["F", "4i", 0.1073, 0, 0.7885], ["F", "4i", 0.4301, 0, 0.2947], ["F", "8j", 0.1116, 0.165, 0.2527]], "relaxed_in": "r²SCAN", "starting_structure": "a calculated one from the Alexandria database"}, "ground_state": {"method": "r²SCAN", "program": "dft", "energy_above_hull_meV_per_atom": 36, "magnetic_order": "ferromagnetic", "kind_of_order_is_decided_in_this_method": false}, "notes_on_the_results": {"notes": ["These values may be far off, even in sign, since it is an insulator in which F's moment isn't that of a d shell.", "Spin–orbit coupling is added to the collinear state by second variation. In r²SCAN the spin moments within atomic spheres are F2 0.48 μB. Without spin–orbit coupling, and on a rough k-mesh, the gap is about 2.4 eV.", "The easiest direction comes out as [103]. Spins along b cost 0.0094 meV per magnetic atom more, and along [−0.89 0 1], the hardest, 0.0095. The barrier between the first two is K = 0.0152 MJ/m³. K is less than semilocal functionals usually miss by in an insulator, so which direction is easier isn't settled.", "In meV per magnetic atom, the energy along b less that along [103] is made of +0.0062 from spin–orbit coupling in second variation and +0.0032 from the dipolar fields of every atom's moment, an anion's too (without a sample's shape). Half the change in each element's spin–orbit energy is K −0.0001, Br +0.0000, F +0.0063. That splits what two elements cause together equally between them, and would add up to the first part if second order were exact.", "The anisotropy field 2|K|/M would be 0.65 T and the hardness 2.34, but no field, magnetic hardness or energy product is given as a value, since K's sign isn't settled.", "The remaining notes are on the crystal's structure and ground state.", "The magnetic order is undecided, since the lowest states are too close to rank with confidence."]}, "run_times": {"this_property": ["r²SCAN single point with force-theorem magnetic anisotropy (11 atoms, 45 k-points, spin-polarised): 47 s on 4 vCPUs (Intel Xeon).", "r²SCAN single point with force-theorem magnetic anisotropy (11 atoms, 45 k-points, 360-point k-mesh for the non-self-consistent bands, spin-polarised): 56 s on 16 vCPUs (Intel Xeon).", "pymatgen, Ewald sums of magnetic dipoles: 1 s on 4 vCPUs (AMD EPYC).", "Together these used 18 vCPU-minutes."]}}